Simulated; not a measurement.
{"formula": "AlAs", "space_group": "F-43m", "property": "a dopant's or impurity's charge states, levels and formation energy", "of": {"defect": "Pd on Al's site"}, "series": ["Guests on Al's site in AlAs (F-43m)", "Pd on Al's site in different crystals"], "results": {"r²SCAN": {"method": {"name": "r²SCAN supercell at one k-point, searched from several starting structures in PBEsol, corrected for its size, and set against HSE06's band edges, with the energies of the states that are stable or nearly so from a larger supercell of 128 atoms", "program": "VASP 6.6.1 for the supercells and the alignment of the band edges, and our DFT code for the host's permittivities, gap in HSE06 and competing phases, with our own scripts for the search, the relaxations and the size correction", "known_error": "As it's run here, against 33 measured levels of 4d and 5d metals on a site (21 in Si or Ge), this method was 0.18 eV off on average, or 14% of the gap (35% at worst), and mostly too high, where guessing mid-gap is 26% off. Any that it didn't find in the gap (5) count as at its edge. That passed our mark. The tests of the method as it's run here weren't blind: the calculation, and our rules for which values count, were refined after results on those cases had been seen, though nothing was fitted to them. Formation energies were checked only for 8 interstitial 3d metals in Si, and were 0.43 eV (16%) from measured ones on average, and mostly too low.", "formation_energies": "They are VASP's, all raised by 0.01 eV, which is our DFT code's difference from it on single points at a charge of −1, each with its own elements. That is because VASP's PAW files here are lighter."}, "values": {"host_band_gap_in_HSE06_eV": 2.09, "stable_charges": [1, 0, -1, -2], "transition_levels": [{"charges": "+1/0", "above_valence_band_eV": 0.62, "below_conduction_band_eV": 1.47}, {"charges": "0/-1", "above_valence_band_eV": 0.94, "below_conduction_band_eV": 1.15}, {"charges": "-1/-2", "above_valence_band_eV": 1.82, "below_conduction_band_eV": 0.27}], "formation_energy_with_fermi_level_at_valence_band_top_eV": {"+1": 1.82, "0": 2.43, "-1": 3.38, "-2": 5.2, "-3": 7.81}, "formation_energy_with_fermi_level_in_mid_gap_eV": 2.33, "growth_for_these_energies": {"favours_the_defect": "most", "chemical_potentials_from_elements_at_0_K_eV": {"Pd": -0.75, "Al": -1.11}, "in_equilibrium_with": ["solid PdAs₂ from the Materials Project", "solid PdAl from the Materials Project"]}, "unpaired_electrons": {"+1": null, "0": null, "-1": null, "-2": 1}, "capture_of_a_carrier": {"charge_before": 0, "captures": "electron", "zero_phonon_line_eV": 1.15, "relaxation_energy_eV": 0.16, "mean_phonon_energy_meV": 38, "huang_rhys_factor": 4.4, "classical_barrier_to_nonradiative_capture_eV": 1.46, "emission_peak_if_radiative_eV": 0.98, "emission_width_at_300_K_eV": 0.24}}, "bader_charges": {"method": "Bader's partition of r²SCAN's density in our DFT code, on VASP's structures and spins, in units of e. They are usually much smaller than formal charges.", "by_the_cell's_charge": {"+1": {"guest": -0.05, "atom_that_it_replaces": 2.11, "nearest_neighbours": [{"element": "As", "count": 4, "mean_charge": -1.45, "in_the_perfect_crystal": -2.11}]}, "0": {"guest": -0.07, "atom_that_it_replaces": 2.11, "nearest_neighbours": [{"element": "As", "count": 4, "mean_charge": -1.58, "in_the_perfect_crystal": -2.11}]}, "−1": {"guest": -0.08, "atom_that_it_replaces": 2.11, "nearest_neighbours": [{"element": "As", "count": 4, "mean_charge": -1.71, "in_the_perfect_crystal": -2.11}]}, "−2": {"guest": -0.19, "atom_that_it_replaces": 2.11, "nearest_neighbours": [{"element": "As", "count": 4, "mean_charge": -1.81, "in_the_perfect_crystal": -2.11}]}}}, "second_code": {"method": "Our DFT code repeated the stable states in r²SCAN as single points on VASP's structures and spins, with its own PAW files and its own energies of the elements. It then searched each for a lower electronic state, with the spin free and the atoms held. The structures, the band edges, any change in a larger supercell and any hydrogen-like estimate are taken from the first calculation, so those aren't checked.", "levels_above_valence_band": {"(+1/0)": {"VASP_eV": 0.62, "dft_eV": 0.61, "difference_as_percent_of_the_gap": -0.4}, "(0/−1)": {"VASP_eV": 0.94, "dft_eV": 0.94, "difference_as_percent_of_the_gap": -0.4}, "(−1/−2)": {"VASP_eV": 1.82, "dft_eV": 1.82, "difference_as_percent_of_the_gap": -0.2}}, "formation_energy_from_the_elements_in_mid_gap": {"VASP_eV": 2.68, "dft_eV": 2.69, "difference_as_percent": 0.3}, "search_by_charge": {"+1": "It found no state more than 0.05 eV lower.", "0": "It found no state more than 0.05 eV lower.", "−1": "It found no state more than 0.05 eV lower.", "−2": "It found no state more than 0.05 eV lower."}}, "g0w0": {"method": "Our DFT code ran G₀W₀ from r²SCAN, without spin–orbit coupling, on the host's own cell, with a k-mesh of 4×4×4, and on the defect's closed shells, with the supercell's 54 sites and one k-point. A closed shell's quasiparticle gives the level with the atoms held, and our own code corrects that for the cell's size, taking its charge as a point. VASP's energy of the relaxation that follows is added where an electron leaves, and subtracted where one arrives. A level that takes several electrons at once is the mean of its steps. These levels weren't converged in the cell's size or checked against measurements, and a d or f level can depend strongly on the functional from which G₀W₀ starts.", "host's_gap_eV": 2.4, "levels": {"(+1/0)": {"r²SCAN's_level_as_percent_of_HSE06's_gap": 29, "G₀W₀'s_level_above_its_valence_band_eV": 0.65, "as_percent_of_its_gap": 27, "steps": [{"from_charge": 1, "to_charge": 0, "G₀W₀'s_level_with_the_atoms_held_eV": 0.8, "r²SCAN's_relaxation_energy_eV": 0.14, "change_in_a_larger_supercell_eV": -0.01}]}}}}, "HSE06": {"method": {"name": "HSE06 supercell at one k-point, with the atoms relaxed from where r²SCAN left them after a search in PBEsol, and corrected for its size, with r²SCAN's changes of energy in a larger supercell of 128 atoms", "program": "Our DFT code, after the semilocal runs in VASP 6.6.1, with our own scripts for the search, the relaxations and the size correction", "known_error": "As it's run here, against 33 measured levels of 4d and 5d metals on a site (21 in Si or Ge), this method was 0.12 eV off on average, or 10% of the gap (32% at worst), and mostly too high, where guessing mid-gap is 26% off. Any that it didn't find in the gap (6) count as at its edge. That passed our mark. The tests of the method as it's run here weren't blind: the calculation, and our rules for which values count, were refined after results on those cases had been seen, though nothing was fitted to them."}, "values": {"host_band_gap_eV": 2.09, "stable_charges": [1, 0, -1, -2], "transition_levels": [{"charges": "+1/0", "above_valence_band_eV": 0.5, "below_conduction_band_eV": 1.59}, {"charges": "0/-1", "above_valence_band_eV": 0.81, "below_conduction_band_eV": 1.28}, {"charges": "-1/-2", "above_valence_band_eV": 1.71, "below_conduction_band_eV": 0.38}], "capture_of_a_carrier": {"charge_before": 0, "captures": "electron", "zero_phonon_line_eV": 1.28, "relaxation_energy_eV": 0.16, "mean_phonon_energy_meV": 37, "huang_rhys_factor": 4.5, "classical_barrier_to_nonradiative_capture_eV": 1.88, "emission_peak_if_radiative_eV": 1.11, "emission_width_at_300_K_eV": 0.23}}}, "DD-RSH-CAM": {"method": {"name": "DD-RSH-CAM supercell at one k-point, with the atoms relaxed from where r²SCAN left them after a search in PBEsol, and corrected for its size, with r²SCAN's changes of energy in a larger supercell of 128 atoms", "program": "Our DFT code, after the semilocal runs in VASP 6.6.1, with our own scripts for the search, the relaxations and the size correction", "known_error": "As it's run here, against 31 measured levels of 4d and 5d metals on a site (21 in Si or Ge), this method was 0.17 eV off on average, or 13% of the gap (32% at worst), and mostly too high, where guessing mid-gap is 25% off. Any that it didn't find in the gap (6) count as at its edge. That passed our mark. It gave no value for 2 more. The tests of the method as it's run here weren't blind: the calculation, and our rules for which values count, were refined after results on those cases had been seen, though nothing was fitted to them."}, "values": {"host_band_gap_eV": 2.23, "stable_charges": [1, 0, -1, -2], "transition_levels": [{"charges": "+1/0", "above_valence_band_eV": 0.57, "below_conduction_band_eV": 1.67}, {"charges": "0/-1", "above_valence_band_eV": 0.83, "below_conduction_band_eV": 1.4}, {"charges": "-1/-2", "above_valence_band_eV": 1.79, "below_conduction_band_eV": 0.44}], "capture_of_a_carrier": {"charge_before": 0, "captures": "electron", "zero_phonon_line_eV": 1.4, "relaxation_energy_eV": 0.17, "mean_phonon_energy_meV": 36, "huang_rhys_factor": 4.6, "classical_barrier_to_nonradiative_capture_eV": 2.26, "emission_peak_if_radiative_eV": 1.23, "emission_width_at_300_K_eV": 0.24}}}}, "agreement": "The functionals r²SCAN, HSE06 and DD-RSH-CAM agree that this defect can turn positive (a donor level) or negative (an acceptor level), and that it is stable at a charge of +1, 0, −1 and −2. A level counts here however deep it is, and needn't dope the crystal. Of the levels that can be compared, (0/−1) differs most: r²SCAN, HSE06 and DD-RSH-CAM put it 45%, 39% and 37% of the way up their gaps, and differ by 8% of the gap. These results aren't independent: the hybrids start from r²SCAN's structures and spins, or from each other's, and try no other charge, and r²SCAN takes HSE06's band edges.", "formation_energy_from_the_elements_in_mid_gap": {"about": "The guest comes from its element at 0 K, and any atom that it replaces returns to its own, so no compound limits their chemical potentials. The Fermi level is in the middle of HSE06's gap, and each method has its own lowest charge there. The elements have r²SCAN's structures and magnetic orders in each method, but for weak moments and moves worth under 0.05 eV, and any change that r²SCAN found in a larger supercell is added in each. Unless it's noted otherwise, the r²SCAN and rev-vdW-DF2 values are VASP's, shifted by our DFT code's difference from it on single points in r²SCAN. The HSE06 value comes from the same code and supercells as its levels, with no dispersion forces. The rev-vdW-DF2 value comes from single points in VASP on r²SCAN's structures and spins, at each charge within 0.5 eV of the lowest in r²SCAN. HSE06's and rev-vdW-DF2's formation energies haven't been checked against measurements. The charge in mid-gap is −1 in r²SCAN, −1 in HSE06, 0 in rev-vdW-DF2. HSE06's value rests on elemental Pd, and a hybrid is poorly suited to a metal with partly filled d bands.", "r²SCAN": {"program": "VASP, shifted towards our DFT code", "charge": -1, "energy_eV": 2.69}, "HSE06": {"program": "our DFT code", "charge": -1, "energy_eV": 2.42, "by_charge_with_fermi_level_at_valence_band_top_eV": {"+1": 2.15, "0": 2.65, "−1": 3.46, "−2": 5.17}}, "rev-vdW-DF2": {"program": "VASP, shifted towards our DFT code", "charge": 0, "energy_eV": 2.54}, "agreement": {"on_the_sign": "they agree", "spread_eV": 0.27, "spread_as_percent_of_the_mean_size": 11}}, "explaining_quantities": {"about": "These are for the first supercell, and the charges that came out stable, except those whose energy is only an estimate. Each functional relaxes from the last one's structure, and stops once it's predicted to gain under 8 meV more (16 in r²SCAN, after its first step), so distances may be a few hundredths of an Å off its own minimum, or still the last one's. One k-point can split bonds that should be equal, by as much as 6% for a soft centre in a narrow gap, and so a splitting of that size doesn't show a real distortion. A guest's move off its site may be false too. Orbitals are Kohn–Sham ones at the supercell's one k-point, which misses the band edges, and count from that functional's own valence-band top with no correction for the cell's charge, so they aren't transition levels. The nearest atoms needn't all be bonded.", "host_band_edges_on_r²SCAN's_structure_with_the_mean_potentials_aligned": {"r²SCAN": {"valence_band_top_eV": 0.0, "conduction_band_bottom_eV": 1.81}, "HSE06": {"valence_band_top_eV": -0.24, "conduction_band_bottom_eV": 1.85}}, "host_static_permittivity_in_r²SCAN_principal_values": [10.2, 10.2, 10.2], "r²SCAN": {"moments_and_shares": "within VASP's atomic spheres", "nearest_atoms_of_the_replaced_atom_Å": {"As": [2.46, 2.46, 2.46, 2.46]}, "by_charge": {"+1": {"is_settled": false, "nearest_atoms_Å": {"As": [2.43, 2.44, 2.49, 2.49]}, "guest_off_its_site_Å": 0.21, "largest_move_of_a_host_atom_Å": 0.24, "the_cell's_moment_μB": 0, "highest_filled_orbital": {"eV": -0.09, "percent_on_the_guest": 38}, "lowest_empty_orbital": {"eV": 0.58, "percent_on_the_guest": 35}}, "0": {"is_settled": false, "nearest_atoms_Å": {"As": [2.46, 2.47, 2.47, 2.47]}, "guest_off_its_site_Å": 0.11, "largest_move_of_a_host_atom_Å": 0.12, "the_cell's_moment_μB": 1, "moment_on_the_guest_μB": 0.32, "highest_filled_orbital": {"eV": 0.49, "percent_on_the_guest": 40}, "lowest_empty_orbital": {"eV": 0.71, "percent_on_the_guest": 39}}, "-1": {"is_settled": false, "nearest_atoms_Å": {"As": [2.45, 2.46, 2.51, 2.51]}, "guest_off_its_site_Å": 0.17, "largest_move_of_a_host_atom_Å": 0.13, "the_cell's_moment_μB": 2, "moment_on_the_guest_μB": 0.66, "highest_filled_orbital": {"eV": 0.68, "percent_on_the_guest": 38}, "lowest_empty_orbital": {"eV": 1.24, "percent_on_the_guest": 54}}, "-2": {"nearest_atoms_Å": {"As": [2.46, 2.46, 2.46, 2.46]}, "guest_off_its_site_Å": 0.04, "largest_move_of_a_host_atom_Å": 0.08, "the_cell's_moment_μB": 1, "moment_on_the_guest_μB": 0.38, "highest_filled_orbital": {"eV": 1.21, "percent_on_the_guest": 57}, "lowest_empty_orbital": {"eV": 1.66, "percent_on_the_guest": 57}}}}, "HSE06": {"moments_and_shares": "Hirshfeld's and Voronoi's, in our DFT code", "nearest_atoms_of_the_replaced_atom_Å": {"As": [2.46, 2.46, 2.46, 2.46]}, "by_charge": {"+1": {"nearest_atoms_Å": {"As": [2.42, 2.43, 2.49, 2.49]}, "guest_off_its_site_Å": 0.23, "largest_move_of_a_host_atom_Å": 0.26, "the_cell's_moment_μB": 0, "highest_filled_orbital": {"eV": -0.26, "percent_on_the_guest": 13}, "lowest_empty_orbital": {"eV": 0.9, "percent_on_the_guest": 22}}, "0": {"nearest_atoms_Å": {"As": [2.45, 2.45, 2.46, 2.46]}, "guest_off_its_site_Å": 0.12, "largest_move_of_a_host_atom_Å": 0.13, "the_cell's_moment_μB": 1, "moment_on_the_guest_μB": 0.35, "highest_filled_orbital": {"eV": 0.32, "percent_on_the_guest": 22}, "lowest_empty_orbital": {"eV": 1.05, "percent_on_the_guest": 25}}, "-1": {"nearest_atoms_Å": {"As": [2.44, 2.45, 2.49, 2.49]}, "guest_off_its_site_Å": 0.18, "largest_move_of_a_host_atom_Å": 0.13, "the_cell's_moment_μB": 2, "moment_on_the_guest_μB": 0.73, "highest_filled_orbital": {"eV": 0.5, "percent_on_the_guest": 20}, "lowest_empty_orbital": {"eV": 1.61, "percent_on_the_guest": 34}}, "-2": {"nearest_atoms_Å": {"As": [2.44, 2.44, 2.46, 2.46]}, "guest_off_its_site_Å": 0.05, "largest_move_of_a_host_atom_Å": 0.1, "the_cell's_moment_μB": 1, "moment_on_the_guest_μB": 0.44, "highest_filled_orbital": {"eV": 0.98, "percent_on_the_guest": 31}, "lowest_empty_orbital": {"eV": 2.13, "percent_on_the_guest": 38}}}}, "DD-RSH-CAM": {"moments_and_shares": "Hirshfeld's and Voronoi's, in our DFT code", "nearest_atoms_of_the_replaced_atom_Å": {"As": [2.46, 2.46, 2.46, 2.46]}, "by_charge": {"+1": {"nearest_atoms_Å": {"As": [2.42, 2.43, 2.48, 2.48]}, "guest_off_its_site_Å": 0.24, "largest_move_of_a_host_atom_Å": 0.27, "the_cell's_moment_μB": 0, "highest_filled_orbital": {"eV": -0.28, "percent_on_the_guest": 6}, "lowest_empty_orbital": {"eV": 1.08, "percent_on_the_guest": 21}}, "0": {"nearest_atoms_Å": {"As": [2.45, 2.45, 2.45, 2.46]}, "guest_off_its_site_Å": 0.11, "largest_move_of_a_host_atom_Å": 0.13, "the_cell's_moment_μB": 1, "moment_on_the_guest_μB": 0.39, "highest_filled_orbital": {"eV": 0.28, "percent_on_the_guest": 18}, "lowest_empty_orbital": {"eV": 1.2, "percent_on_the_guest": 23}}, "-1": {"nearest_atoms_Å": {"As": [2.44, 2.45, 2.49, 2.49]}, "guest_off_its_site_Å": 0.19, "largest_move_of_a_host_atom_Å": 0.14, "the_cell's_moment_μB": 2, "moment_on_the_guest_μB": 0.79, "highest_filled_orbital": {"eV": 0.42, "percent_on_the_guest": 15}, "lowest_empty_orbital": {"eV": 1.87, "percent_on_the_guest": 34}}, "-2": {"nearest_atoms_Å": {"As": [2.44, 2.44, 2.46, 2.47]}, "guest_off_its_site_Å": 0.05, "largest_move_of_a_host_atom_Å": 0.1, "the_cell's_moment_μB": 1, "moment_on_the_guest_μB": 0.51, "highest_filled_orbital": {"eV": 0.91, "percent_on_the_guest": 27}, "lowest_empty_orbital": {"eV": 2.49, "percent_on_the_guest": 39}}}}}, "structure": {"host": {"relaxed_in": "r²SCAN", "relaxed_by": "our DFT code", "cell": {"a": 5.679}, "sites": [["Al", "4a", 0, 0, 0], ["As", "4c", 0.25, 0.25, 0.25]], "starting_structure": "a measured one from the Crystallography Open Database"}, "defect_in_r²SCAN": {"supercell_vectors_Å": [[-8.518, 0.0, 8.518], [0.0, 8.518, 8.518], [-8.518, 8.518, 0.0]], "the_16_nearest_atoms_from_the_guest_by_charge_Å": {"+1, not settled": [["As", 1.54, 1.06, 1.55], ["As", -1.54, 1.08, -1.55], ["As", 1.37, -1.55, -1.39], ["As", -1.39, -1.55, 1.38], ["Al", 2.85, 2.58, 0.01], ["Al", 0.02, 2.58, 2.86], ["Al", -2.86, 2.58, -0.04], ["Al", -0.04, 2.58, -2.87], ["Al", 2.83, -0.12, -2.86], ["Al", -2.86, -0.12, 2.84], ["Al", 2.83, -3.0, 0.03], ["Al", 0.03, -3.01, 2.84], ["Al", -2.85, -3.0, -0.05], ["Al", -0.05, -3.0, -2.85], ["Al", -2.94, -0.28, -2.94], ["Al", 2.94, -0.29, 2.94]], "0, not settled": [["As", 1.48, 1.25, 1.51], ["As", -1.47, 1.27, -1.51], ["As", -1.33, -1.54, 1.4], ["As", 1.36, -1.53, -1.38], ["Al", -2.82, 2.71, -0.05], ["Al", 2.83, 2.71, 0.03], ["Al", 0.04, 2.72, 2.85], ["Al", -0.04, 2.73, -2.85], ["Al", -2.79, -0.06, 2.82], ["Al", 2.8, -0.06, -2.82], ["Al", -2.81, -2.93, -0.03], ["Al", -2.87, -0.1, -2.89], ["Al", 2.83, -2.93, 0.03], ["Al", 2.88, -0.12, 2.89], ["Al", -0.04, -2.94, -2.86], ["Al", 0.05, -2.95, 2.86]], "-1, not settled": [["As", 1.51, 1.21, 1.51], ["As", -1.5, 1.22, -1.51], ["As", -1.39, -1.54, 1.4], ["As", 1.4, -1.54, -1.39], ["Al", 2.84, 2.63, 0.04], ["Al", -2.84, 2.63, -0.05], ["Al", 0.05, 2.63, 2.84], ["Al", -0.05, 2.63, -2.84], ["Al", -2.82, -0.16, 2.83], ["Al", 2.83, -0.16, -2.83], ["Al", -2.87, -0.17, -2.88], ["Al", 2.88, -0.18, 2.88], ["Al", -2.82, -2.97, 0.01], ["Al", 0.01, -2.97, -2.82], ["Al", 2.82, -2.97, -0.01], ["Al", -0.01, -2.97, 2.83]], "-2": [["As", 1.36, -1.5, -1.39], ["As", -1.38, -1.5, 1.39], ["As", -1.44, 1.39, -1.44], ["As", 1.42, 1.4, 1.45], ["Al", 2.77, -0.07, -2.79], ["Al", -2.79, -0.07, 2.79], ["Al", 2.8, 2.79, 0.06], ["Al", -2.81, 2.79, -0.06], ["Al", -0.07, 2.79, -2.81], ["Al", 0.05, 2.8, 2.82], ["Al", 2.81, 0.02, 2.82], ["Al", -2.82, 0.02, -2.82], ["Al", 2.8, -2.88, -0.03], ["Al", -2.82, -2.87, 0.02], ["Al", -0.03, -2.88, 2.83], ["Al", 0.01, -2.88, -2.83]]}}}, "notes": {"on all the methods": ["Charges from +1 to −3 were calculated, in a supercell of 54 atoms whose images lie 12.0 Å apart. There, at one mean-value k-point, away from Γ, VASP relaxed 34 defect structures with PBEsol, and then, with r²SCAN, the best at each charge that the defect held. A relaxation stops, often at its first step in the second functional, once it is predicted to gain under 4 meV more in the first or 8 meV in the second (16 after its first step), and that gain is counted. One that runs out of steps may have up to 50 meV left. The size correction (after Kumagai and Oba) uses a static permittivity of 10.3. Of the structures in PBEsol, 16 began from random distortions, at charges of +1, 0, −1 and −2. Where PBEsol left other forms near the best there, the lowest few were relaxed in r²SCAN too. That stage found no clearly lower state that is counted.", "Only the nearest neighbours are listed, so longer bonds may be left out.", "Every value leaves out spin–orbit coupling, which in r²SCAN narrows the host's gap by 0.09 eV (5%).", "The host was relaxed with its symmetry kept. On a coarser k-mesh that both codes took, VASP's gap with the supercell's PAW files differs from our DFT code's in HSE06 by +0.011 eV (+0.5%), and in DD-RSH-CAM by +0.055 eV (+2.5%). The conduction-band bottom is set by our DFT code's gap, so depths below it from VASP's cells would change by as much against VASP's own.", "DD-RSH-CAM's share of exact exchange comes from the electronic permittivity in r²SCAN, and wasn't made self-consistent. Fitted to the screening in the random-phase approximation on r²SCAN's bands, its inverse range is 1.19 Å⁻¹.", "The search can still miss a lower structure. In 91 settled defects of a random sample, twelve further random starting structures at each charge that they held lowered the least energy at some Fermi level by over 0.1 eV in 11, in r²SCAN's first supercell. The median of those falls was 0.4 eV (17% of the gap), and the largest 1.9 eV. Counting unstable charges too, 27 of 424 states fell by over 0.1 eV. This record's values include no such further random structures.", "To scale any error here, 0.1 eV is 4.8% of this crystal's gap in HSE06. The tests and other runs of ours that the methods' notes cite mostly used earlier builds of the programs."], "on r²SCAN": ["Aligned by the mean electrostatic potential, HSE06's valence-band top lies 0.24 eV below r²SCAN's, and its conduction-band bottom 0.05 eV above r²SCAN's, whose gap is 1.81 eV with the supercell's settings. Unless it is said below, a deep level stays put while those edges move, so its depth changes by that edge's shift.", "With r²SCAN, VASP also relaxed the states that are stable or nearly so in a larger supercell, of 128 atoms whose images lie 16.1 Å apart, and corrected them likewise. That changed their energies by +0.19 eV at +1, +0.18 eV at 0, +0.08 eV at −1 and +0.03 eV at −2. The results include those changes, while the structures and the relaxation that follows a capture are the first cell's. Any other charge takes the change of the nearest one that was repeated. Counting from the valence-band top, the first cell alone gave (+1/0) at 0.63 eV; (0/−1) at 1.04 eV; (−1/−2) at 1.87 eV. A still larger cell might move (0/−1) by up to as much again, either way.", "At a charge of −1, with two unpaired electrons and 52% of the atoms' spin on one Pd, it has 4 As at 2.45 to 2.51 Å, where Al had 4 As at 2.46 Å. At a charge of −2, with one unpaired electron and 57% of the atoms' spin on one Pd, it has 4 As at 2.46 Å, where Al had 4 As at 2.46 Å. At a charge of 0, with one unpaired electron and 50% of the atoms' spin on one Pd, it has 4 As at 2.47 Å, where Al had 4 As at 2.46 Å. At a charge of +1, it has 4 As at 2.43 to 2.49 Å, where Al had 4 As at 2.46 Å.", "At a charge of 0 the defect can capture an electron from the conduction-band bottom, which frees 1.15 eV. The atoms then move, by 1.7 amu^½ Å in mass-weighted distance, and give 0.16 eV to phonons, so the emission peaks at 0.98 eV. Of that relaxation, 0.04 eV is the correction for the cell's size, mostly for the ions' polarisation beyond it. The motion and its forces are only those within the cell. By the forces that set off that motion, the phonons' mean energy is 38 meV, and so the Huang–Rhys factor is 4.4. That makes the band 0.19 eV wide at half its height in the cold, and 0.24 eV at 300 K. The two states' parabolas cross 1.5 eV up, which is the classical barrier to capture without light. Any error in HSE06's gap passes into these energies. Stiff modes rule the phonons' mean energy, so the Huang–Rhys factor is a lower bound. This isn't the light of a transition within Pd's own d or f shells, which wasn't calculated. In our tests of an earlier version of this method in GaN, emission peaks were 0.15 to 0.9 eV too low, or 4 to 26% of its gap.", "Where Pd has a partly filled d or f shell, its levels are less sure, since r²SCAN misplaces such a shell. The spin isn't settled, since in the first supercell, with two unpaired electrons the charge of +1 lies only about 0.13 eV higher than with none; and with three unpaired electrons the charge of 0 lies only about 0.08 eV higher than with one; and with no unpaired electrons the charge of −1 lies only about 0.14 eV higher than with two. That near the conduction-band bottom, and at so high a charge, (−1/−2) may not lie in the gap at all, given the error of the correction for the cell's size.", "The size correction reaches 1.6 eV in the first supercell, so the energy at a charge of −3 is less sure.", "The chemical potentials rest on energies at 0 K in r²SCAN, by our DFT code, of the elements, the host and any competing phases, each relaxed within its symmetry and searched for lower magnetic states in small cells. Those phases were picked from lists of known and predicted crystals by earlier calculations and learned potentials' estimates, so one may have been missed. Unmeasured cells that seem to be only the host with a little of the guest weren't counted."], "on HSE06": ["Our DFT code then relaxed the perfect cell and eight of the defect's structures in HSE06, on the same lattice. The perfect cell's atoms hardly moved. The valence-band top is the perfect cell's highest level, moved by HSE06's step from its k-point to the true top, and the gap of 2.1 eV is HSE06's by our DFT code.", "At each structure's end our DFT code searched for a lower electronic state, with the net spin free. The atoms were held in that search, so it can miss a state that is lower only once they have moved. For the states that count it found none more than 0.03 eV lower.", "With r²SCAN, VASP also relaxed the states that are stable or nearly so in a larger supercell, of 128 atoms whose images lie 16.1 Å apart, and corrected them likewise. That changed their energies by +0.19 eV at +1, +0.18 eV at 0, +0.08 eV at −1 and +0.03 eV at −2. HSE06 wasn't run in that cell, and its energies at those charges are given the same changes. A still larger cell might move a level by up to as much again, either way. Any other charge takes the change of the nearest one that was repeated.", "As the Fermi level rises through the gap, the defect's charge goes from +1 to 0, then −1, then −2. (+1/0) lies 0.50 eV above the valence-band top and 1.59 eV below the conduction-band bottom. (0/−1) lies 0.81 eV above the valence-band top and 1.28 eV below the conduction-band bottom. (−1/−2) lies 1.71 eV above the valence-band top and 0.38 eV below the conduction-band bottom.", "Counting from the valence-band top, the study from r²SCAN's energies, in the same gap, has (+1/0) at 0.62 eV; (0/−1) at 0.94 eV; (−1/−2) at 1.82 eV.", "At a charge of −1, with two unpaired electrons and 36% of the atoms' spin on one Pd, it has 4 As at 2.44 to 2.49 Å, where Al had 4 As at 2.46 Å. At a charge of 0, with one unpaired electron and 48% of the atoms' spin on one Pd and one As, it has 4 As at 2.46 Å, where Al had 4 As at 2.46 Å. At a charge of −2, with one unpaired electron and 44% of the atoms' spin on one Pd, it has 4 As at 2.45 Å, where Al had 4 As at 2.46 Å. At a charge of +1, it has 4 As at 2.42 to 2.49 Å, where Al had 4 As at 2.46 Å.", "The defect's own relaxation in HSE06 gained 0.01 eV at +1, 0.01 eV at 0, 0.01 eV at −1, 0.01 eV at −2 and 0.01 eV at −3.", "At a charge of 0 the defect can capture an electron from the conduction-band bottom, which frees 1.28 eV. The atoms then move, by 1.7 amu^½ Å in mass-weighted distance, and give 0.16 eV to phonons, so the emission peaks at 1.11 eV. Of that relaxation, 0.04 eV is the correction for the cell's size, mostly for the ions' polarisation beyond it. The motion and its forces are only those within the cell. By the forces that set off that motion, the phonons' mean energy is 37 meV, and so the Huang–Rhys factor is 4.5. That makes the band 0.18 eV wide at half its height in the cold, and 0.23 eV at 300 K. The two states' parabolas cross 1.9 eV up, which is the classical barrier to capture without light. Any error in HSE06's gap passes into these energies. Stiff modes rule the phonons' mean energy, so the Huang–Rhys factor is a lower bound. This isn't the light of a transition within Pd's own d or f shells, which wasn't calculated. This hybrid's light, as it's calculated here, wasn't checked against measurement.", "Where Pd has a partly filled d or f shell, its levels are less sure, since its starting structures and spins come from semilocal functionals, and a hybrid too can misplace such a shell."], "on DD-RSH-CAM": ["Our DFT code then relaxed the perfect cell and eight of the defect's structures in DD-RSH-CAM, on the same lattice. The perfect cell's atoms hardly moved. The valence-band top is the perfect cell's highest level, moved by DD-RSH-CAM's step from its k-point to the true top, and the gap of 2.2 eV is DD-RSH-CAM's by our DFT code. DD-RSH-CAM's share of exact exchange falls from 100% at short range to 12% at long range, which is the inverse of the crystal's electronic permittivity, and is half way between at 0.4 Å.", "At each structure's end our DFT code searched for a lower electronic state, with the net spin free. The atoms were held in that search, so it can miss a state that is lower only once they have moved. For the states that count it found none more than 0.03 eV lower.", "With r²SCAN, VASP also relaxed the states that are stable or nearly so in a larger supercell, of 128 atoms whose images lie 16.1 Å apart, and corrected them likewise. That changed their energies by +0.19 eV at +1, +0.18 eV at 0, +0.08 eV at −1 and +0.03 eV at −2. DD-RSH-CAM wasn't run in that cell, and its energies at those charges are given the same changes. A still larger cell might move a level by up to as much again, either way. Any other charge takes the change of the nearest one that was repeated.", "As the Fermi level rises through the gap, the defect's charge goes from +1 to 0, then −1, then −2. (+1/0) lies 0.57 eV above the valence-band top and 1.67 eV below the conduction-band bottom. (0/−1) lies 0.83 eV above the valence-band top and 1.40 eV below the conduction-band bottom. (−1/−2) lies 1.79 eV above the valence-band top and 0.44 eV below the conduction-band bottom.", "Counting from the valence-band top, the study from r²SCAN's energies, in HSE06's gap of 2.1 eV, has (+1/0) at 0.62 eV; (0/−1) at 0.94 eV; (−1/−2) at 1.82 eV. That puts (+1/0) 1.47 eV, (0/−1) 1.15 eV and (−1/−2) 0.27 eV below HSE06's conduction-band bottom.", "At a charge of −1, with two unpaired electrons and 39% of the atoms' spin on one Pd, it has 4 As at 2.44 to 2.49 Å, where Al had 4 As at 2.46 Å. At a charge of 0, with one unpaired electron and 37% of the atoms' spin on one Pd, it has 4 As at 2.45 Å, where Al had 4 As at 2.46 Å. At a charge of −2, with one unpaired electron and 51% of the atoms' spin on one Pd, it has 4 As at 2.45 Å, where Al had 4 As at 2.46 Å. At a charge of +1, it has 4 As at 2.42 to 2.48 Å, where Al had 4 As at 2.46 Å.", "The defect's own relaxation in DD-RSH-CAM gained 0.01 eV at +1, 0.01 eV at 0, 0.01 eV at −1, 0.01 eV at −2 and 0.01 eV at −3.", "At a charge of 0 the defect can capture an electron from the conduction-band bottom, which frees 1.40 eV. The atoms then move, by 1.8 amu^½ Å in mass-weighted distance, and give 0.17 eV to phonons, so the emission peaks at 1.23 eV. Of that relaxation, 0.04 eV is the correction for the cell's size, mostly for the ions' polarisation beyond it. The motion and its forces are only those within the cell. By the forces that set off that motion, the phonons' mean energy is 36 meV, and so the Huang–Rhys factor is 4.6. That makes the band 0.18 eV wide at half its height in the cold, and 0.24 eV at 300 K. The two states' parabolas cross 2.3 eV up, which is the classical barrier to capture without light. Any error in DD-RSH-CAM's gap passes into these energies. Stiff modes rule the phonons' mean energy, so the Huang–Rhys factor is a lower bound. This isn't the light of a transition within Pd's own d or f shells, which wasn't calculated. This hybrid's light, as it's calculated here, wasn't checked against measurement.", "Where Pd has a partly filled d or f shell, its levels are less sure, since its starting structures and spins come from semilocal functionals, and a hybrid too can misplace such a shell."]}, "run_times": ["HSE06 single point, with a search for lower states, in our DFT code (54 atoms): 12 s on one H200.", "HSE06 relaxation, with a search for lower states, in our DFT code (54 atoms): 13 s on one H200.", "HSE06 band edges of the host in our DFT code (2 atoms): 5 s on 16 vCPUs (AMD EPYC).", "HSE06 relaxation, with a search for lower states, in our DFT code, 8 runs (54 atoms): 230 to 1,083 s each on 8 vCPUs (AMD EPYC, Intel Xeon).", "DD-RSH-CAM single point, with a search for lower states, in our DFT code (54 atoms): 23 s on one H200.", "DD-RSH-CAM relaxation, with a search for lower states, in our DFT code (54 atoms): 17 s on one H200.", "DD-RSH-CAM band edges of the host in our DFT code (2 atoms): 7 s on 16 vCPUs (AMD EPYC).", "DD-RSH-CAM relaxation, with a search for lower states, in our DFT code, 8 runs (54 atoms): 362 to 1,509 s each on 8 vCPUs (AMD EPYC, Intel Xeon).", "HSE06 single point, with a search for lower states, in our DFT code (54 atoms): 895 s on 8 vCPUs (Intel Xeon).", "DD-RSH-CAM single point, with a search for lower states, in our DFT code (54 atoms): 346 s on 8 vCPUs (AMD EPYC).", "HSE06 single point of a reference in our DFT code, 2 runs (1 atoms): 7 to 12 s each on 8 vCPUs (AMD EPYC).", "r²SCAN single point, with a search for lower states, in our DFT code, 5 runs (54 atoms): 31 to 187 s each on 8 vCPUs (AMD EPYC, Intel Xeon).", "r²SCAN single point of a reference in our DFT code, 2 runs (1 atoms): 2 to 3 s each on 8 vCPUs (AMD EPYC).", "G₀W₀ of the host in our DFT code (2 atoms): 13 s on 16 vCPUs (Intel Xeon).", "G₀W₀ of a doped supercell in our DFT code (54 atoms): 110 s on 16 vCPUs (Intel Xeon)."]}